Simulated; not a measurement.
{"material": "amorphous Zr₇₃Si₂₇", "family": "amorphous metals", "design": {"base": "Zr", "second": "Si", "second_percent": 27, "third": null, "third_percent": 0, "fourth": null, "fourth_percent": 0}, "nominal_atomic_percent": {"Si": 27.0, "Zr": 73.0}, "method": "One cell of this glass, which learned potentials quenched from the melt and DFT then relaxed. One cell's values scatter about the glass's. So fast a quench leaves more disorder than a real glass has, and the composition may really crystallise or unmix. VASP then calculated the cells in r²SCAN at one k-point, without spin. A cell counts as relaxed if no force is over 0.15 eV/Å. A learned potential proposes how the ions follow a strain, and directions in which it slides are pinned. That can leave one cell's modulus a fifth too high. The moduli are Voigt's averages, an upper bound. Neighbours are counted within the mean of their solid-angle shells, and their means are over the atoms. The mean bond length is over all those pairs. The check against measurements used each kind of bond's median instead, and not this mean. The formation energy is from the elements' crystals and molecules, whose runs had their own cutoff and k-meshes, with no correction.", "check_against_measurements": {"summary": "Against measurements on amorphous metals, this method's mean error, and its root-mean-square error in a change, were: density 3% high and 9% (31 cases); Young's modulus 9% low and 17% (58 cases, and 2 with no value). Over amorphous materials of all sorts, they were 1% high and 2% for 50 bond lengths, and 1% high and 13% for 53 coordination numbers. No formation energy or thermal conductivity was compared. Magnetisations were compared almost only for alloys rich in Fe, Co and Ni. The spins start parallel, so a dilute alloy can keep a moment here and really be no ferromagnet, as Co₄₅Y₅₅ did, with 0.12 T.", "properties": {"density": {"bar": "missed, with an error in a change of 9%, against a bar of 5.5% and 80% for predicting no change", "least_change_taken_as_resolved": "10%"}, "Young's modulus": {"bar": "missed, with an error in a change of 17% (20% among films), against a bar of 11% and 81% for predicting no change", "least_change_taken_as_resolved": "22%"}}}, "atoms_in_the_cell": {"Si": 27, "Zr": 73}, "density_g_per_cm3": 5.997, "youngs_modulus_gpa": null, "mean_coordination": 12.1, "mean_bond_length_angstrom": 3.121, "formation_energy_ev_per_atom": -0.461, "bulk_modulus_gpa": null, "shear_modulus_gpa": null, "failures": [], "structure_from_the_learned_potential": {"cubic_cell_side_angstrom": 12.719, "positions_angstrom": {"Si": [[6.632, 9.09, 10.965], [8.522, 0.816, 4.441], [6.325, 3.25, 10.702], [9.369, 5.436, 12.205], [12.44, 0.026, 4.62], [3.508, 3.288, 2.732], [2.056, 12.134, 5.864], [3.854, 11.521, 9.92], [10.371, 0.597, 12.244], [9.987, 9.159, 7.379], [5.601, 9.74, 2.081], [8.181, 5.862, 4.611], [1.982, 8.261, 4.876], [12.483, 4.711, 1.824], [6.333, 9.435, 5.924], [11.484, 8.952, 11.304], [2.349, 11.213, 1.766], [5.003, 6.346, 8.687], [11.205, 8.882, 2.845], [5.078, 12.662, 11.784], [3.256, 7.611, 11.797], [11.464, 3.921, 5.722], [2.294, 2.92, 11.411], [12.229, 1.075, 8.501], [8.556, 4.765, 8.584], [4.704, 0.053, 4.598], [12.508, 5.756, 8.962]], "Zr": [[6.963, 11.281, 3.967], [0.661, 1.962, 6.246], [12.347, 12.636, 1.482], [0.565, 9.559, 0.624], [2.451, 5.346, 0.899], [10.144, 6.681, 9.96], [1.97, 9.699, 7.168], [8.368, 11.428, 6.894], [12.346, 4.5, 11.561], [7.543, 0.988, 11.747], [6.514, 1.288, 6.217], [11.169, 6.976, 0.757], [0.747, 10.424, 3.781], [10.272, 6.33, 6.892], [7.771, 1.707, 8.643], [11.939, 8.585, 5.519], [10.363, 10.654, 0.565], [1.587, 3.509, 8.845], [9.331, 3.192, 10.796], [3.604, 1.906, 6.281], [0.645, 6.999, 11.429], [2.31, 6.856, 8.956], [6.607, 11.524, 9.695], [3.349, 6.069, 3.905], [8.247, 6.203, 1.879], [7.216, 10.961, 0.171], [12.494, 1.809, 11.091], [4.8, 11.453, 7.161], [7.028, 6.421, 6.914], [3.873, 10.243, 4.344], [8.835, 0.512, 1.819], [10.401, 1.162, 6.339], [1.914, 12.719, 8.568], [7.072, 6.043, 10.546], [11.961, 11.359, 7.099], [5.886, 3.857, 8.099], [4.485, 8.876, 9.463], [8.52, 3.418, 3.269], [11.053, 3.542, 8.408], [10.411, 3.197, 0.873], [2.31, 0.028, 12.042], [5.441, 4.99, 1.959], [6.047, 7.635, 3.781], [8.807, 8.53, 4.996], [4.192, 7.796, 6.476], [12.193, 11.616, 10.713], [1.251, 3.997, 4.097], [9.853, 0.31, 9.489], [4.185, 10.16, 12.339], [6.035, 1.866, 3.068], [4.482, 2.45, 0.209], [3.372, 4.853, 6.82], [1.707, 9.733, 10.425], [5.733, 4.357, 4.903], [8.461, 9.105, 2.178], [11.413, 2.238, 3.495], [3.148, 8.377, 1.942], [8.627, 3.642, 6.169], [12.269, 8.495, 8.641], [5.756, 7.572, 0.352], [9.487, 10.205, 9.892], [4.38, 1.593, 9.641], [8.792, 8.209, 12.115], [0.629, 7.106, 2.897], [4.124, 4.951, 10.868], [10.806, 5.819, 3.811], [4.805, 12.363, 1.761], [7.458, 8.717, 8.361], [0.718, 6.058, 6.318], [10.263, 11.319, 3.99], [1.154, 2.495, 1.143], [7.348, 3.683, 0.405], [2.236, 0.793, 3.419]]}}, "structure_relaxed_by_dft": {"cubic_cell_side_angstrom": 12.711, "positions_angstrom": {"Si": [[6.718, 9.153, 10.968], [8.473, 0.882, 4.439], [6.231, 3.3, 10.741], [9.389, 5.475, 12.195], [12.424, 12.706, 4.609], [3.548, 3.242, 2.82], [2.069, 12.149, 5.819], [3.854, 11.554, 9.913], [10.284, 0.443, 12.194], [9.973, 9.042, 7.5], [5.674, 9.77, 2.061], [8.232, 5.936, 4.663], [1.996, 8.24, 4.907], [12.462, 4.646, 1.844], [6.361, 9.415, 5.886], [11.563, 8.874, 11.339], [2.333, 11.174, 1.76], [4.961, 6.346, 8.71], [11.226, 8.815, 2.865], [5.047, 0.008, 11.761], [3.183, 7.695, 11.961], [11.401, 3.85, 5.684], [2.231, 2.962, 11.425], [12.194, 1.042, 8.496], [8.525, 4.758, 8.55], [4.686, 0.023, 4.594], [12.419, 5.711, 8.87]], "Zr": [[6.975, 11.305, 3.965], [0.687, 1.939, 6.233], [12.281, 12.584, 1.487], [0.85, 9.312, 0.512], [2.382, 5.363, 0.988], [10.046, 6.763, 9.872], [1.997, 9.767, 7.154], [8.371, 11.408, 6.938], [12.244, 4.494, 11.542], [7.48, 1.078, 11.792], [6.457, 1.221, 6.276], [11.271, 6.923, 0.735], [0.738, 10.374, 3.778], [10.244, 6.293, 6.859], [7.748, 1.769, 8.677], [11.963, 8.558, 5.583], [10.505, 10.543, 0.632], [1.542, 3.528, 8.882], [9.279, 3.26, 10.783], [3.627, 2.091, 5.934], [0.741, 6.799, 11.203], [2.266, 6.896, 8.778], [6.591, 11.579, 9.648], [3.336, 5.993, 4.014], [8.228, 6.204, 1.88], [7.269, 11.034, 0.149], [12.467, 1.777, 11.098], [4.766, 11.339, 7.132], [7.006, 6.431, 6.953], [3.867, 10.244, 4.323], [8.844, 0.552, 1.832], [10.39, 1.117, 6.32], [1.909, 0.013, 8.521], [7.08, 6.056, 10.547], [11.89, 11.321, 7.097], [5.856, 3.884, 8.087], [4.501, 8.845, 9.545], [8.569, 3.497, 3.234], [11.006, 3.495, 8.354], [10.409, 3.154, 0.833], [2.289, 0.029, 12.018], [5.394, 5.062, 1.923], [6.067, 7.606, 3.761], [8.856, 8.613, 5.023], [4.198, 7.805, 6.499], [12.19, 11.572, 10.595], [1.237, 3.949, 4.116], [9.772, 0.292, 9.454], [4.178, 10.216, 12.367], [6.071, 1.855, 3.122], [4.461, 2.494, 0.24], [3.351, 4.828, 6.854], [1.775, 9.773, 10.384], [5.835, 4.405, 4.882], [8.525, 9.122, 2.178], [11.399, 2.2, 3.459], [3.253, 8.36, 2.097], [8.57, 3.608, 6.139], [12.293, 8.474, 8.693], [5.826, 7.647, 0.345], [9.469, 10.19, 10.014], [4.333, 1.661, 9.598], [8.838, 8.207, 12.186], [0.658, 7.043, 2.956], [4.014, 5.026, 10.888], [10.842, 5.867, 3.854], [4.773, 12.384, 1.754], [7.414, 8.767, 8.352], [0.672, 5.978, 6.217], [10.242, 11.329, 3.91], [1.162, 2.442, 1.134], [7.356, 3.747, 0.418], [2.185, 0.762, 3.395]]}}, "notes_on_the_results": {"why_null": "Values of youngs_modulus_gpa, bulk_modulus_gpa and shear_modulus_gpa that aren't known to be sound are left out."}, "run_times": ["melt and quench on the learned potential PET-MAD-S 1.6, 6 runs (100 atoms): 5,315 to 7,084 s each on 4 vCPUs (AMD EPYC, Intel Xeon).", "r²SCAN relaxation in VASP, 6 runs (100 atoms): 1,008 to 1,787 s each on 16 vCPUs (AMD EPYC, Intel Xeon).", "r²SCAN elastic constants in VASP, 6 runs (100 atoms): 1,131 to 2,564 s each on 16 vCPUs (AMD EPYC, Intel Xeon)."]}